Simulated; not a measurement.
{"property": "capture of carriers at a defect's level", "host": "Hf₀.₅Zr₀.₅O₂ in hafnia's polar orthorhombic form, with Hf and Zr in alternate (001) planes", "formula": "HfZrO4", "space_group": "Pc", "defect": "Sr on a site of Hf next to Sr on a site of Hf", "symbol": "Sr_Hf–Sr_Hf", "level": "(0/-1)", "method": "Every value is calculated by DFT, and not measured, in our plane-wave PAW DFT code. Each is under its method's name: the screened hybrid HSE06; DD-r²SCAN, which is r²SCAN with a share of 1/ε∞ = 0.205 of unscreened exact exchange; the middle-range hybrid HISS; or plain r²SCAN, whose gap is too narrow. The cell has 144 sites, on r²SCAN's lattice, with one mean-value k-point and smooth cutoffs centred on 510 eV (HSE06 and HISS) and 540 eV (DD-r²SCAN and r²SCAN). Each charge's start came from a search of many sites, shapes and spins in r²SCAN and HSE06, on an earlier build. HSE06 relaxed those starts. To find two states that a downhill path joins, one charge's structure is then given the other charge and relaxed. Each method relaxed both states at those spins, and followed each along the line through the minima, with closed shells kept unpolarised. Lower electronic states were searched for at both minima's structures, and not at the other points. The points take a looser SCF tolerance than the default, which moved a test's energy by under 0.2 meV. Where the carrier leaves its orbital on the defect, the difference of the two curves is extended as a straight line. Levels have Kumagai and Oba's correction (Phys. Rev. B 89, 195205), and count from that method's own band edges. The ions beyond the cell are added, as a second vibration that a point charge displaces, to the relaxation energies, Huang–Rhys factors, light, barriers and cross-sections. Cross-sections follow Alkauskas, Yan and Van de Walle (Phys. Rev. B 90, 075202), on each method's anharmonic curves. All take HSE06's electron–phonon coupling with the bands within 26 meV of the edge, uncorrected for the cell's charge, and a point charge's Sommerfeld factor at HSE06's harmonic mean mass. That analysis is by our own code. There is no spin–orbit coupling, dispersion term, vibrational entropy or narrowing of the gap by vibrations.", "lab_check": {"result": "This kind missed most of the marks that were set before it was compared with measurements. Only its levels passed. The figures are HSE06's, mostly for Si, Ge and GaN, and no gate oxide or silicon nitride was checked.", "levels": "Passed in HSE06 and DD-r²SCAN, and missed in the other two. 55 of 57 were found, and missed by 0.13 eV on average (10% of the gap), and by up to 0.67. DD-r²SCAN's missed by 0.13, HISS's by 0.18 and r²SCAN's by 0.28. Differences within a host missed by 0.14 eV, which is 90% of their mean size, though those over 0.2 eV had the right sign in 93% of pairs. The only three in oxides (Ga₂O₃ and ZnO) were all about 0.4 eV too shallow (34 to 71% of their depth). HSE06's gaps of GaN and AlN are 8% too narrow, and the other hybrids' 5 to 16% too wide. Oxides' gaps may be further off.", "relaxation_energies": "Missed. 20 were too large by 0.17 eV on average (53% of the measured mean), as an offset and not a factor, and the other hybrids' were larger still. In GaN about 0.07 eV of that comes from how the measured ones are defined. Changes within a host were good to 28%, and those over 0.1 eV had the right sign in 96% of pairs. Ten phonon energies were 37% too low, largely as they leave out the ions beyond the cell.", "light": "Missed. All 16 energies were too low, by 0.45 eV on average (17%; DD-r²SCAN's missed by 12% and HISS's by 11%) and by up to 1.3 in ZnO, though changes over 0.2 eV within a host all had the right sign. Ten widths in GaN were within 11% on average, but their order was unreliable.", "cross_sections": "Missed badly. 30 of 44 got a value. The 16 that release under three times their relaxation energy were off by a median factor of 10, and by up to 10⁵. The other 14 were off by a median factor of about 6,000, and by up to 10¹⁰ or more, nearly all too low, as were all 7 at attractive centres.", "barriers": "Missed. The cross-sections' own had a value for only 11, which missed by 0.02 eV on average, or as much as their size. Of the 16 classical barriers on the curves, 8 were under 0.1 eV, and the rest were 0.12 to 2.3 eV. So a high barrier or a small cross-section here doesn't show that the real capture is slow."}, "known_error": "A random sample, of 69 levels of 25 defects, was repeated in HSE06 in a cell about twice as large, at one k-point. In gaps over 2 eV the levels moved by 0.3% of the gap on average, the relaxation energies by 1.5% of their mean and the barriers by 5% of theirs. In narrower gaps those were 1.3%, 7% and 27%, the last mostly in a few cases. Cross-sections typically moved under twofold, but at worst by over 10⁵ (in Ge). By the later, fuller set of those repeats, about one in nine distances between the minima, and one in seven Huang–Rhys factors, moved by 10% or more. Searching 26 crossings in all coordinates changed their barriers by about 20% of their mean, and lowered 5 by over 0.1 eV. In a small cell, VASP's HSE06 repeated 172 sums of the two relaxation energies to 0.3% of their mean in the wider gaps, and to 0.5% in the narrower. In one more it ended in another electronic state, and was 55% higher. A barrier that rests on an extended curve is rough. Searching 61 defects again, with three times the random moves, found a lower state at 7 of their 183 stable charges (4%).", "definitions": "Q is the mass-weighted distance along the straight line from the higher charge's minimum (x = 0) to the lower's (x = 1). A charge's relaxation energy is its energy at the other's structure above its own minimum. Its phonon energy is from the cell's curvature along Q about that minimum, and its Huang–Rhys factor counts the phonons in its relaxation. A barrier on the curves is the least classical energy at which the two states meet, with the carrier at its band's edge. Tunnelling or a crossing off the line can make a real activation energy far lower, and a repulsive centre's field adds to it. Marcus's is (released − λ)²/4λ, for the mean relaxation energy λ, where the two are within twofold. A capture is inverted if it releases more than the final charge's relaxation energy. Light's energies are vertical ones, between the level and that band's edge. They're given where they lie in the gap and both charges keep the carrier on the defect, and don't show that it glows. A width is at half height, for a Gaussian. It takes one vibration along the line for all those in the cell, and so is narrower than they would give wherever soft and stiff ones both take part. A cross-section is for direct capture by many phonons alone, into one final structure, and is the coefficient over √(3kT/m), with the density-of-states mass. It leaves out capture through excited or hydrogen-like states, other vibrations, Auger capture and light, so a real one can be far larger. The carrier is taken to be in its band, though many oxides trap holes by themselves. A host's atom between the sites, with an empty site beside it, has sometimes just swung aside by about 1 Å, with its bonds whole. A small v is a vacancy.", "notes_with_values_in_HSE06_unless_they_name_another_method": ["In this host HSE06 traps a hole with no defect, about 0.35 eV from its band's edge. So a defect binds one only by as much as its level is deeper than that.", "Some of these results are doubtful; see the notes after them."], "band_gap_eV": {"HSE06": 5.62, "DD-r²SCAN": 6.33, "HISS": 6.49, "r²SCAN": 4.47}, "level_above_valence_band_eV": {"HSE06": 4.51, "DD-r²SCAN": 4.82, "HISS": 5.15, "r²SCAN": 0.87}, "distance_between_the_minima_u½Å": {"HSE06": 2.37, "DD-r²SCAN": 2.38, "HISS": 2.42, "r²SCAN": 3.75}, "longest_move_of_an_atom_Å": {"HSE06": 0.15, "DD-r²SCAN": 0.15, "HISS": 0.15, "r²SCAN": 0.43}, "part_of_each_relaxation_energy_from_ions_beyond_the_cell_eV": 0.29, "states": [{"charge": 0, "net_spin_μB": 0, "structure_in_HSE06": "One O lies between the sites, with 1 O at 1.43 Å, 1 Zr at 2.07 Å and 2 Sr at 2.29 to 2.45 Å. One O lies between the sites, with 1 O at 1.44 Å, 2 Zr at 2.13 to 2.22 Å and 1 Hf at 2.47 Å. One Sr lies on a 7-fold site of Hf, with 8 O at 2.25 to 3.05 Å. One Sr lies on a 7-fold site of Hf, with 6 O at 2.29 to 2.41 Å. A 3-fold site of O is empty, 1.91 Å from the O, 4.17 Å from the O and 2.26 Å from the Sr. A 3-fold site of O is empty, 1.65 Å from the O, 1.28 Å from the O and 4.10 Å from the Sr. The two empty sites are 2.97 Å apart.", "relaxation_energy_eV": {"HSE06": 1.0, "DD-r²SCAN": 1.03, "HISS": 1.08, "r²SCAN": 1.53}, "phonon_energy_meV": {"HSE06": 33, "DD-r²SCAN": 34, "HISS": 34, "r²SCAN": 60}, "Huang_Rhys_factor": {"HSE06": 25.0, "DD-r²SCAN": 26.0, "HISS": 27.0, "r²SCAN": 24.0}}, {"charge": -1, "net_spin_μB": 1, "structure_in_HSE06": "One O lies between the sites, with 1 O at 1.43 Å, 1 Zr at 2.05 Å and 2 Sr at 2.29 to 2.45 Å. One O lies between the sites, with 1 O at 1.44 Å, 2 Zr at 2.14 to 2.22 Å and 1 Hf at 2.45 Å. One Sr lies on a 7-fold site of Hf, with 8 O at 2.26 to 3.13 Å. One Sr lies on a 7-fold site of Hf, with 6 O at 2.29 to 2.46 Å. A 3-fold site of O is empty, 2.01 Å from the O, 4.20 Å from the O and 2.18 Å from the Sr. A 3-fold site of O is empty, 1.63 Å from the O, 1.30 Å from the O and 4.04 Å from the Sr. The two empty sites are 2.97 Å apart.", "relaxation_energy_eV": {"HSE06": 0.93, "DD-r²SCAN": 0.98, "HISS": 1.05, "r²SCAN": 3.43}, "phonon_energy_meV": {"HSE06": 32, "DD-r²SCAN": 33, "HISS": 34, "r²SCAN": 34}, "Huang_Rhys_factor": {"HSE06": 23.0, "DD-r²SCAN": 25.0, "HISS": 26.0, "r²SCAN": 97.0}}], "electron_capture": {"reaction": "Sr_Hf–Sr_Hf(0) + e⁻ → Sr_Hf–Sr_Hf(-1)", "centre": "neutral", "energy_released_eV": {"HSE06": 1.1, "DD-r²SCAN": 1.51, "HISS": 1.35, "r²SCAN": 3.59}, "barrier_rests_on_an_extended_curve_in": "HSE06, DD-r²SCAN, HISS and r²SCAN", "barrier_on_the_curves_eV": {"HSE06": 0.01, "DD-r²SCAN": 0.08, "HISS": 0.02, "r²SCAN": "0.0 to 0.2, by where the extension begins"}, "Marcus's_barrier_eV": {"HSE06": 0.01, "DD-r²SCAN": 0.06, "HISS": 0.02}, "emitted_light_eV": {"HSE06": 0.17, "DD-r²SCAN": 0.53, "HISS": 0.3, "r²SCAN": 0.16}, "absorbed_light_that_frees_the_carrier_eV": {"HSE06": 2.11, "DD-r²SCAN": 2.54, "HISS": 2.43}, "direct_multiphonon_cross_section_at_300_K_cm²": {"HSE06": 2.5e-15, "DD-r²SCAN": 4.2e-16, "HISS": 1.7e-15}, "its_range_among_the_hybrids_in_decades": 0.8, "in_HSE06": {"coupling_eV_per_u½Å": 0.013, "coupling_taken_at": "Sr_Hf–Sr_Hf(-1)", "Sommerfeld_factor_at_300_K": 1.0, "coefficient_at_300_K_cm³_per_s": 2.1e-08, "cross_section_cm²": {"150 K": 3.4e-15, "450 K": 2e-15}, "its_activation_energy_near_300_K_eV": -0.01}}, "hole_capture": {"reaction": "Sr_Hf–Sr_Hf(-1) + h⁺ → Sr_Hf–Sr_Hf(0)", "centre": "attractive", "energy_released_eV": {"HSE06": 4.51, "DD-r²SCAN": 4.82, "HISS": 5.15, "r²SCAN": 0.87}, "barrier_on_the_curves_eV": {"HSE06": "over 2.5", "DD-r²SCAN": "over 2.5", "HISS": "over 2.5"}, "Marcus's_barrier_eV": {"HSE06": "over 2.5", "DD-r²SCAN": "over 2.5", "HISS": "over 2.5"}, "emitted_light_eV": {"HSE06": 3.51, "DD-r²SCAN": 3.79, "HISS": 4.06}, "its_width_at_0_K_eV": {"HSE06": 0.51, "DD-r²SCAN": 0.52, "HISS": 0.53}, "absorbed_light_that_frees_the_carrier_eV": {"HSE06": 5.44, "DD-r²SCAN": 5.81, "HISS": 6.2, "r²SCAN": 4.31}, "doubts_on_the_cross_section": "In HSE06 the capture releases over three times its relaxation energy, where one vibration gives far too little, and other routes usually take over. An attractive centre often captures much faster through its hydrogen-like states.", "direct_multiphonon_cross_section_at_300_K_cm²": {"HSE06": "under 1e-24", "DD-r²SCAN": "under 1e-24", "HISS": "under 1e-24"}, "in_HSE06": {"coupling_eV_per_u½Å": 0.0045, "coupling_taken_at": "Sr_Hf–Sr_Hf(0)", "Sommerfeld_factor_at_300_K": 9.0}}, "agreement_between_methods": {"the_level_lies": {"in the gap's upper half": "HSE06, DD-r²SCAN and HISS", "in the gap's lower half": "r²SCAN"}, "the_lower_barrier_on_the_curves_is": {"the electron's": "HSE06, DD-r²SCAN and HISS"}, "the_electron's_capture_is": {"inverted": "HSE06, DD-r²SCAN, HISS and r²SCAN"}, "the_hole's_capture_is": {"inverted": "HSE06, DD-r²SCAN and HISS", "not inverted": "r²SCAN"}, "range_of_λ_among_the_hybrids_as_percent_of_its_mean": 10}, "atoms_in_HSE06": {"orbital_that_takes_the_carrier": "By Löwdin's projections at x = 0.5 and one k-point, which can make like atoms differ, it has 55% on Zr3 (mostly d), 11% on Sr2 (mostly s) and 5% on Sr1 (mostly s), and 5% on the half of the atoms that is furthest from the defect.", "bonds_and_near_distances_that_change_most_Å_from_0_to_-1": ["O12–Hf1 2.291 → 2.168", "Zr3–O15 2.098 → 2.220", "O13–Sr1 3.047 → 3.127", "Zr3–O14 2.044 → 2.121", "Zr3–O11 2.157 → 2.220", "Zr4–O11 2.160 → 2.099"], "columns": "atom | place at x = 0, in Å from the defect's middle | move to x = 1, in Å | moments at x = 0 and 1, in μB | Bader charges likewise", "nearest_atoms": ["O1 | -0.32 -0.30 0.33 | -0.03 0.05 0.10 | 0.00 0.01 | -0.72 -0.73", "O2 | 1.35 0.26 2.19 | 0.00 0.00 0.03 | 0.00 0.00 | -0.71 -0.71", "Sr1 | -2.21 -1.34 -0.83 | 0.08 0.01 -0.02 | 0.00 0.09 | 1.59 1.57", "Sr2 | 0.45 1.35 -1.05 | -0.02 -0.07 -0.03 | 0.00 0.14 | 1.59 1.54", "O3 | -1.39 -0.30 1.27 | -0.05 -0.02 0.08 | 0.00 0.01 | -0.74 -0.75", "O4 | 2.22 0.27 3.34 | 0.01 0.01 0.02 | 0.00 0.00 | -0.77 -0.77", "Zr1 | 0.20 -1.60 1.85 | 0.00 0.00 0.02 | 0.00 0.00 | 2.69 2.69", "Zr2 | 3.00 1.50 1.62 | 0.00 0.00 0.00 | 0.00 0.00 | 2.69 2.69", "O5 | -2.93 0.65 -1.60 | -0.02 -0.02 -0.01 | 0.00 0.01 | -1.37 -1.38", "O6 | -3.63 -2.48 0.53 | 0.02 0.02 -0.01 | 0.00 0.00 | -1.37 -1.37", "O7 | 2.40 0.27 -1.69 | 0.02 -0.01 -0.03 | 0.00 0.01 | -1.37 -1.37", "O8 | -1.17 2.54 -2.28 | 0.00 0.01 0.00 | 0.00 0.01 | -1.38 -1.38", "O9 | -1.00 2.42 0.47 | -0.01 -0.01 0.00 | 0.00 0.00 | -1.37 -1.37", "O10 | 1.77 2.89 -2.27 | -0.01 -0.01 0.00 | 0.00 0.00 | -1.38 -1.38", "O11 | -0.86 -2.72 -2.23 | -0.02 -0.12 0.00 | 0.00 0.02 | -1.40 -1.41", "Zr3 | 0.29 -1.51 -3.59 | -0.05 0.09 0.07 | 0.00 0.49 | 2.68 2.22", "O12 | -1.50 -0.39 -3.96 | -0.05 0.01 -0.14 | 0.00 0.02 | -1.39 -1.40", "O13 | -4.09 0.33 0.90 | -0.01 0.01 0.01 | 0.00 0.00 | -1.38 -1.38", "Zr4 | -2.41 -3.72 -3.36 | 0.00 0.01 -0.02 | 0.00 0.01 | 2.74 2.74", "O14 | -0.82 -2.76 -4.77 | -0.03 0.00 0.02 | 0.00 0.01 | -1.37 -1.39", "O15 | 1.83 -2.37 -4.73 | 0.02 0.00 0.02 | 0.00 0.02 | -1.38 -1.39", "Hf1 | -2.07 -1.38 -5.95 | 0.00 0.00 -0.01 | 0.00 0.01 | 2.77 2.77"]}, "curves_in_HSE06": {"columns": "x | Q in u½Å | the cell's energy in eV above its own minimum, of Sr_Hf–Sr_Hf(0) | of Sr_Hf–Sr_Hf(-1). Brackets mark a point that the curve leaves out, as one charge's electrons are changing their state there or before it, and a dash one that wasn't obtained.", "points": ["-1.84 | -4.36 | 2.607 | –", "-1.36 | -3.23 | 1.406 | –", "-0.90 | -2.13 | 0.605 | –", "-0.44 | -1.04 | 0.143 | (1.027)", "0.00 | 0.00 | 0.000 | 0.644", "0.25 | 0.59 | 0.045 | 0.378", "0.50 | 1.18 | 0.181 | 0.172", "0.75 | 1.78 | 0.404 | 0.044", "1.00 | 2.37 | 0.715 | 0.000", "1.45 | 3.43 | 1.492 | 0.145", "1.91 | 4.53 | 2.578 | 0.605", "2.38 | 5.64 | 3.972 | 1.404", "2.87 | 6.80 | 5.737 | 2.604"]}, "host_crystal": {"primitive_cell_Å": ["0.0000 5.0511 0.0000", "-0.0077 0.0000 5.0781", "5.2654 0.0000 -0.0080"], "supercell_matrix": [[-2, 1, -1], [1, -2, -1], [-1, -2, 1]], "nearest_image_Å": 12.5, "means_over_directions_in_r²SCAN": {"optical_permittivity": 4.88, "static_permittivity": 23.6, "mean_longitudinal_optical_phonon_meV": 83}, "masses_of_one_band_and_valley_in_HSE06": {"electron": {"density_of_states": 1.8, "harmonic_mean": 1.8}, "hole": {"density_of_states": 2.5, "harmonic_mean": 1.7}}}, "notes_on_the_results": {"notes_with_values_in_HSE06_unless_they_name_another_method": ["At the other charge's structure Sr_Hf–Sr_Hf(0) has a lower electronic state than the one whose values are given: by 0.34 eV in r²SCAN (net spin 2 μB).", "This Sr_Hf–Sr_Hf(-1) lies 2.76 eV above the lowest that was found at that charge, and so is metastable. The level between the two charges' lowest states is at 1.75 eV from the valence band's edge.", "Sr_Hf–Sr_Hf(-1) is never the lowest charge (a negative U), by at least 0.33 eV: 0 and -2 are equal at 1.42 eV from the valence band's edge.", "In r²SCAN an atom ended over 0.25 Å from its start, so the values are for another structure than HSE06's.", "In r²SCAN the carrier changes its orbital on the defect between the minima. The curves keep to one orbital, so barriers beyond that change are less sure."]}, "run_times": ["HSE06 relaxation and search for lower electronic states in our DFT code, 4 runs (144 atoms): 30 to 50 s each on one H100.", "HSE06 in our DFT code: both charges' relaxations, the points of both curves, and the searches for lower electronic states (144 atoms): 200 s on one H100.", "HSE06 relaxation of the perfect supercell, and band edges in the primitive cell, in our DFT code (144 atoms): 24 s on one H200.", "HSE06 electron–phonon couplings with the band edges in our DFT code (144 atoms): 142 s on one H100.", "DD-r²SCAN in our DFT code: both charges' relaxations, the points of both curves, and the searches for lower electronic states (144 atoms): 326 s on one H100.", "DD-r²SCAN relaxation of the perfect supercell, and band edges in the primitive cell, in our DFT code (144 atoms): 24 s on one H200.", "HISS in our DFT code: both charges' relaxations, the points of both curves, and the searches for lower electronic states (144 atoms): 288 s on one H100.", "HISS relaxation of the perfect supercell, and band edges in the primitive cell, in our DFT code (144 atoms): 34 s on one H200.", "r²SCAN in our DFT code: both charges' relaxations, the points of both curves, and the searches for lower electronic states (144 atoms): 1,561 s on 32 vCPUs (Intel Xeon Platinum 8488C).", "r²SCAN relaxation of the perfect supercell, and band edges in the primitive cell, in our DFT code (144 atoms): 17 s on 32 vCPUs (AMD EPYC)."]}